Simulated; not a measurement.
{"formula": "Au3InSn", "space_group": "P2_1/m", "property": "relaxed structure and formation energy", "method": {"name": "r²SCAN", "program": "dft", "known_error": "On alloys and other crystals with few anions or none in our tests, it missed measured formation enthalpies by 0.05 eV per atom and volumes by 1.5% on average. Its competing phases and elements may have used any of our builds. Put on one zero, their energies agreed within 0.13 meV per atom in nine of ten, but about one magnetic run in fifty ended in another state."}, "notes": ["A learned potential took the relaxation's first steps, and DFT finished it. No distortion of lower symmetry was looked for, except any that an order of spins or orbitals brings, so the crystal may be unstable against one.", "The values with spin–orbit coupling rest on a further run, with no atom moved. All the others leave it out.", "The hull is built from a list of measured and predicted phases of these elements, in the same method. Most of those were relaxed by a learned potential and then loosely by DFT, which in a few left the potential's cell as it was.", "In our tests the cohesive energies of 22 transition metals missed by 0.4 eV per atom on average, and a compound carries its elements' errors in proportion.", "The states at the Fermi level are averaged over about 0.1 eV.", "A label such as Au1 counts that element's sites, in the structure's order.", "The formation energy is relative to fcc Au, tetragonal In and grey Sn.", "r²SCAN puts grey tin, the reference for Sn, about 0.1 eV per atom too far below white tin, the metal (against the real difference in Mehl et al., arXiv:2010.07168). So a metal's formation energy can be about 0.1 eV too high for each Sn atom, as our fit to measured intermetallics also finds, with a wide scatter. That changes its energy above the hull only where elemental Sn is a competing phase."], "values": {"formation_energy_eV_per_atom": -0.106, "energy_above_hull_meV_per_atom": 65, "cohesive_energy_eV_per_atom": 3.29, "band_gap_eV": 0.0, "states_at_fermi_level_per_eV_per_atom": 0.35, "unenhanced_sommerfeld_coefficient_mJ_per_K2_per_mol_of_atoms": 0.82, "density_g_per_cm3": 12.83, "volume_Å3_per_atom": 21.33, "magnetic_order": "none", "formation_energy_with_spin_orbit_eV_per_atom": -0.102, "band_gap_with_spin_orbit_eV": 0.0, "states_at_fermi_level_with_spin_orbit_per_eV_per_atom": 0.36, "dimensions_of_bonding": 3, "is_polar": false, "nearest_neighbours_Å": {"Au–Sn": 2.73, "Au–In": 2.75}, "neighbours": {"Au1": "2 Sn at 2.73 and 3.15 Å, 2 In at 2.75 and 2.90 Å and 4 Au (2 at 2.91 and 2 at 2.96 Å)", "Au2": "3 Sn (1 at 2.81, 1 at 3.11 and 1 at 3.14 Å), 5 Au (4 at 2.83 to 2.96 and 1 at 3.35 Å) and 2 In at 2.85 and 2.91 Å", "In": "6 Au at 2.75 to 2.91 Å and 1 Sn at 3.38 Å", "Sn": "8 Au at 2.73 to 3.15 Å and 1 In at 3.38 Å"}, "shortest_distances_of_other_pairs_Å": {"In–In": 3.82}, "lowest_mixture_of_other_formulas": [{"formula": "Au2InSn", "space_group": "P2_1/m", "share_of_atoms": 0.8, "formation_energy_eV_per_atom": -0.214, "structure_is_from": "Alexandria"}, {"formula": "Au", "share_of_atoms": 0.2}], "energy_above_that_mixture_meV_per_atom": 65}, "structure": {"cell": {"a": 5.488, "b": 7.106, "c": 5.687, "beta": 105.86}, "sites": [["Au", "2e", 0.0222, 0.25, 0.2917], ["Au", "4f", 0.3066, 0.5508, 0.122], ["In", "2e", 0.5706, 0.25, 0.4144], ["Sn", "2e", 0.1648, 0.25, 0.7909]], "relaxed_in": "r²SCAN", "before_relaxation": {"source": "a calculated one from the Alexandria database", "space_group": "P2_1/m", "cell": {"a": 5.411, "b": 7.192, "c": 5.885, "beta": 105.97}, "sites": [["Au", "2e", 0.025, 0.25, 0.2957], ["Au", "4f", 0.2991, 0.5507, 0.1192], ["In", "2e", 0.5725, 0.25, 0.4193], ["Sn", "2e", 0.1764, 0.25, 0.7884]]}}, "notes_on_the_results": {"notes": ["Another structure of this formula, one from Alexandria in space group Pmmn, lies 37 meV per atom below the crystal. That structure has a formation energy of −0.144 eV per atom and 21.1 Å³ per atom, and is listed with 10 atoms in its primitive cell. On its own mesh of k-points, that structure's gap is zero in r²SCAN.", "No lower state came from starting with parallel spins."]}, "run_times": {"relaxation_and_ground_state": ["The learned potential PET-MAD, first guess at the structure, which DFT may not use (10 atoms): 8 s on 4 vCPUs (AMD EPYC).", "r²SCAN single point, 2 runs (10 atoms): 20 s (150 k-points, light settings) and 23 s (48 k-points, spin-polarised) on 4 vCPUs (Intel Xeon).", "r²SCAN single point, 3 runs (10 atoms): from 11 s to 14 s (both of those: 150 k-points, spin-polarised, light settings) on 16 vCPUs (Intel Xeon), summing to 39 s.", "r²SCAN relaxation, 2 runs (10 atoms, 7 steps): 32 s (192 k-points) and 41 s (432 k-points) on 16 vCPUs (Intel Xeon).", "r²SCAN single point with band energies (10 atoms, 210 k-points, bands at 320 k-points): 24 s on 16 vCPUs (Intel Xeon).", "r²SCAN single point with density of states (10 atoms, 90 k-points, 720-point k-mesh for the density of states): 18 s on 16 vCPUs (Intel Xeon).", "r²SCAN+SOC single point with density of states (10 atoms, 90 k-points, 720-point k-mesh for the density of states): 62 s on 16 vCPUs (Intel Xeon).", "Together these used 61 vCPU-minutes."]}}